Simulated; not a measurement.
{"series": "insertion in a surface bond, as the reaction changes (crystal: 4H-SiC; face: (0001) with bilayer steps; cover of the other sites: H; at a surface C atom at a step's edge)", "what_changes": "the reaction", "about": "These values are gathered from the members' own records, and the series may have further members that aren't given here. A pair of members is compared in the methods that have both. The methods disagree on it if two put it in opposite orders, each by more than any stated margin, and it's otherwise too close to tell if one is within that margin. Signs are counted likewise. A percentage is null where the mean size is within the margin. Agreement between methods doesn't show that they're right.", "quantities": [{"quantity": "the barrier from the lowest earlier minimum on the surface to the saddle, in eV", "methods_and_checks": ["Plane-wave PAW DFT on slabs in the DFT code, with no zero-point terms. A learned potential proposed the structures, r²SCAN+rVV10 converged them, and any other method is a single point on those. This sort of step hasn't been checked against measurements. Where 17 of our saddles' energies from the gas were set against experiments, mostly for small molecules on silicon and metals, r²SCAN+rVV10 was off by 0.38 eV on average (70% of their mean size), and too low in 16. On the same structures the error was 0.30 eV (55%) in rev-vdW-DF2, 0.28 eV (51%) in RPBE. RPBE has no dispersion term, so can put a state that dispersion binds, as it does a large adsorbed molecule, far too high. The methods' agreement is therefore also counted without it. A value “on a cluster” is a hybrid's on the slab, corrected to the named method on a cluster that is cut from it, and so isn't independent of that hybrid's."], "members": [{"member": "AlCH₃(g) + H* → AlH(CH₃)*", "note": "Its own record lists a doubt.", "r²SCAN+rVV10": 1.16, "CCSD(T) on a cluster": 1.59, "HSE06-D3(BJ)": 1.37, "rev-vdW-DF2": 1.21, "RPBE": 1.23, "ωB97M-V": 1.66}, {"member": "SiCl₂(g) + H* → SiHCl₂*", "r²SCAN+rVV10": 2.05, "CCSD(T) on a cluster": 2.31, "HSE06-D3(BJ)": 2.19, "rev-vdW-DF2": 2.12, "RPBE": 2.27, "ωB97M-V": 2.58}, {"member": "SiHCl(g) + H* → SiH₂Cl*", "r²SCAN+rVV10": 1.5, "CCSD(T) on a cluster": 1.62, "HSE06-D3(BJ)": 1.59, "rev-vdW-DF2": 1.48, "RPBE": 1.67, "ωB97M-V": 1.84}, {"member": "SiH₂(g) + H* → SiH₃*", "note": "Its own record lists a doubt.", "r²SCAN+rVV10": 0.6, "CCSD(T) on a cluster": 0.84, "HSE06-D3(BJ)": 0.72, "rev-vdW-DF2": 0.64, "RPBE": 0.73, "ωB97M-V": 0.97}], "agreement": {"margin": 0.03, "all methods but CCSD(T) on a cluster and RPBE": {"on_each_member's_sign": {"agree": 4, "disagree": 0}, "on_each_pair's_order": {"agree": 6, "disagree": 0}}, "all methods": {"on_each_member's_sign": {"agree": 4, "disagree": 0}, "on_each_pair's_order": {"agree": 5, "disagree": 0, "too_close_to_tell": 1}}, "HSE06-D3(BJ) against r²SCAN+rVV10": {"on_each_member's_sign": {"agree": 4, "disagree": 0}, "on_each_pair's_order": {"agree": 6, "disagree": 0}, "mean_difference": 0.14, "mean_absolute_difference_as_percent_of_the_mean_size": 10.5, "mean_absolute_difference_in_changes_between_members_as_percent_of_their_mean_size": 8.1}, "rev-vdW-DF2 against r²SCAN+rVV10": {"on_each_member's_sign": {"agree": 4, "disagree": 0}, "on_each_pair's_order": {"agree": 6, "disagree": 0}, "mean_difference": 0.035, "mean_absolute_difference_as_percent_of_the_mean_size": 3.4, "mean_absolute_difference_in_changes_between_members_as_percent_of_their_mean_size": 6.0}, "ωB97M-V against r²SCAN+rVV10": {"on_each_member's_sign": {"agree": 4, "disagree": 0}, "on_each_pair's_order": {"agree": 6, "disagree": 0}, "mean_difference": 0.435, "mean_absolute_difference_as_percent_of_the_mean_size": 32.8, "mean_absolute_difference_in_changes_between_members_as_percent_of_their_mean_size": 14.9}, "CCSD(T) on a cluster against r²SCAN+rVV10": {"on_each_member's_sign": {"agree": 4, "disagree": 0}, "on_each_pair's_order": {"agree": 5, "disagree": 0, "too_close_to_tell": 1}, "mean_difference": 0.263, "mean_absolute_difference_as_percent_of_the_mean_size": 19.8, "mean_absolute_difference_in_changes_between_members_as_percent_of_their_mean_size": 20.3}, "RPBE against r²SCAN+rVV10": {"on_each_member's_sign": {"agree": 4, "disagree": 0}, "on_each_pair's_order": {"agree": 6, "disagree": 0}, "mean_difference": 0.148, "mean_absolute_difference_as_percent_of_the_mean_size": 11.1, "mean_absolute_difference_in_changes_between_members_as_percent_of_their_mean_size": 10.4}}}, {"quantity": "the largest rise on the whole way from the reactants to the products, any desorption included, in eV", "methods_and_checks": ["Plane-wave PAW DFT on slabs in the DFT code, with no zero-point terms. A learned potential proposed the structures, r²SCAN+rVV10 converged them, and any other method is a single point on those. This sort of step hasn't been checked against measurements. Where 17 of our saddles' energies from the gas were set against experiments, mostly for small molecules on silicon and metals, r²SCAN+rVV10 was off by 0.38 eV on average (70% of their mean size), and too low in 16. On the same structures the error was 0.30 eV (55%) in rev-vdW-DF2, 0.28 eV (51%) in RPBE. RPBE has no dispersion term, so can put a state that dispersion binds, as it does a large adsorbed molecule, far too high. The methods' agreement is therefore also counted without it. A value “on a cluster” is a hybrid's on the slab, corrected to the named method on a cluster that is cut from it, and so isn't independent of that hybrid's."], "members": [{"member": "AlCH₃(g) + H* → AlH(CH₃)*", "note": "Its own record lists a doubt.", "r²SCAN+rVV10": 1.16, "CCSD(T) on a cluster": 1.59, "HSE06-D3(BJ)": 1.37, "rev-vdW-DF2": 1.21, "RPBE": 1.26, "ωB97M-V": 1.66}, {"member": "SiCl₂(g) + H* → SiHCl₂*", "r²SCAN+rVV10": 2.05, "CCSD(T) on a cluster": 2.31, "HSE06-D3(BJ)": 2.19, "rev-vdW-DF2": 2.12, "RPBE": 2.47, "ωB97M-V": 2.58}, {"member": "SiHCl(g) + H* → SiH₂Cl*", "r²SCAN+rVV10": 1.5, "CCSD(T) on a cluster": 1.62, "HSE06-D3(BJ)": 1.59, "rev-vdW-DF2": 1.48, "RPBE": 1.67, "ωB97M-V": 1.84}, {"member": "SiH₂(g) + H* → SiH₃*", "note": "Its own record lists a doubt.", "r²SCAN+rVV10": 0.6, "CCSD(T) on a cluster": 0.84, "HSE06-D3(BJ)": 0.72, "rev-vdW-DF2": 0.64, "RPBE": 0.9, "ωB97M-V": 0.97}], "agreement": {"margin": 0.03, "all methods but CCSD(T) on a cluster and RPBE": {"on_each_member's_sign": {"agree": 4, "disagree": 0}, "on_each_pair's_order": {"agree": 6, "disagree": 0}}, "all methods": {"on_each_member's_sign": {"agree": 4, "disagree": 0}, "on_each_pair's_order": {"agree": 5, "disagree": 0, "too_close_to_tell": 1}}, "HSE06-D3(BJ) against r²SCAN+rVV10": {"on_each_member's_sign": {"agree": 4, "disagree": 0}, "on_each_pair's_order": {"agree": 6, "disagree": 0}, "mean_difference": 0.14, "mean_absolute_difference_as_percent_of_the_mean_size": 10.5, "mean_absolute_difference_in_changes_between_members_as_percent_of_their_mean_size": 8.1}, "rev-vdW-DF2 against r²SCAN+rVV10": {"on_each_member's_sign": {"agree": 4, "disagree": 0}, "on_each_pair's_order": {"agree": 6, "disagree": 0}, "mean_difference": 0.035, "mean_absolute_difference_as_percent_of_the_mean_size": 3.4, "mean_absolute_difference_in_changes_between_members_as_percent_of_their_mean_size": 6.0}, "ωB97M-V against r²SCAN+rVV10": {"on_each_member's_sign": {"agree": 4, "disagree": 0}, "on_each_pair's_order": {"agree": 6, "disagree": 0}, "mean_difference": 0.435, "mean_absolute_difference_as_percent_of_the_mean_size": 32.8, "mean_absolute_difference_in_changes_between_members_as_percent_of_their_mean_size": 14.9}, "CCSD(T) on a cluster against r²SCAN+rVV10": {"on_each_member's_sign": {"agree": 4, "disagree": 0}, "on_each_pair's_order": {"agree": 5, "disagree": 0, "too_close_to_tell": 1}, "mean_difference": 0.263, "mean_absolute_difference_as_percent_of_the_mean_size": 19.8, "mean_absolute_difference_in_changes_between_members_as_percent_of_their_mean_size": 20.3}, "RPBE against r²SCAN+rVV10": {"on_each_member's_sign": {"agree": 4, "disagree": 0}, "on_each_pair's_order": {"agree": 6, "disagree": 0}, "mean_difference": 0.248, "mean_absolute_difference_as_percent_of_the_mean_size": 18.6, "mean_absolute_difference_in_changes_between_members_as_percent_of_their_mean_size": 23.2}}}, {"quantity": "the saddle's energy from the gas, in eV", "methods_and_checks": ["Plane-wave PAW DFT on slabs in the DFT code, with no zero-point terms. A learned potential proposed the structures, r²SCAN+rVV10 converged them, and any other method is a single point on those. This sort of step hasn't been checked against measurements. Where 17 of our saddles' energies from the gas were set against experiments, mostly for small molecules on silicon and metals, r²SCAN+rVV10 was off by 0.38 eV on average (70% of their mean size), and too low in 16. On the same structures the error was 0.30 eV (55%) in rev-vdW-DF2, 0.28 eV (51%) in RPBE. RPBE has no dispersion term, so can put a state that dispersion binds, as it does a large adsorbed molecule, far too high. The methods' agreement is therefore also counted without it. A value “on a cluster” is a hybrid's on the slab, corrected to the named method on a cluster that is cut from it, and so isn't independent of that hybrid's."], "members": [{"member": "AlCH₃(g) + H* → AlH(CH₃)*", "note": "Its own record lists a doubt.", "r²SCAN+rVV10": 0.84, "CCSD(T) on a cluster": 1.36, "HSE06-D3(BJ)": 0.89, "rev-vdW-DF2": 0.93, "RPBE": 1.26, "ωB97M-V": 1.38}, {"member": "SiCl₂(g) + H* → SiHCl₂*", "r²SCAN+rVV10": 1.63, "CCSD(T) on a cluster": 1.85, "HSE06-D3(BJ)": 1.55, "rev-vdW-DF2": 1.69, "RPBE": 2.47, "ωB97M-V": 2.11}, {"member": "SiHCl(g) + H* → SiH₂Cl*", "r²SCAN+rVV10": 0.8, "CCSD(T) on a cluster": 1.09, "HSE06-D3(BJ)": 0.78, "rev-vdW-DF2": 0.86, "RPBE": 1.5, "ωB97M-V": 1.28}, {"member": "SiH₂(g) + H* → SiH₃*", "note": "Its own record lists a doubt.", "r²SCAN+rVV10": 0.31, "CCSD(T) on a cluster": 0.6, "HSE06-D3(BJ)": 0.29, "rev-vdW-DF2": 0.34, "RPBE": 0.9, "ωB97M-V": 0.71}], "agreement": {"margin": 0.03, "all methods but CCSD(T) on a cluster and RPBE": {"on_each_member's_sign": {"agree": 4, "disagree": 0}, "on_each_pair's_order": {"agree": 6, "disagree": 0}}, "all methods": {"on_each_member's_sign": {"agree": 4, "disagree": 0}, "on_each_pair's_order": {"agree": 5, "disagree": 1}}, "HSE06-D3(BJ) against r²SCAN+rVV10": {"on_each_member's_sign": {"agree": 4, "disagree": 0}, "on_each_pair's_order": {"agree": 6, "disagree": 0}, "mean_difference": -0.0175, "mean_absolute_difference_as_percent_of_the_mean_size": 4.7, "mean_absolute_difference_in_changes_between_members_as_percent_of_their_mean_size": 9.7}, "rev-vdW-DF2 against r²SCAN+rVV10": {"on_each_member's_sign": {"agree": 4, "disagree": 0}, "on_each_pair's_order": {"agree": 6, "disagree": 0}, "mean_difference": 0.06, "mean_absolute_difference_as_percent_of_the_mean_size": 6.7, "mean_absolute_difference_in_changes_between_members_as_percent_of_their_mean_size": 4.5}, "ωB97M-V against r²SCAN+rVV10": {"on_each_member's_sign": {"agree": 4, "disagree": 0}, "on_each_pair's_order": {"agree": 6, "disagree": 0}, "mean_difference": 0.475, "mean_absolute_difference_as_percent_of_the_mean_size": 53.1, "mean_absolute_difference_in_changes_between_members_as_percent_of_their_mean_size": 10.5}, "CCSD(T) on a cluster against r²SCAN+rVV10": {"on_each_member's_sign": {"agree": 4, "disagree": 0}, "on_each_pair's_order": {"agree": 6, "disagree": 0}, "mean_difference": 0.33, "mean_absolute_difference_as_percent_of_the_mean_size": 36.9, "mean_absolute_difference_in_changes_between_members_as_percent_of_their_mean_size": 22.5}, "RPBE against r²SCAN+rVV10": {"on_each_member's_sign": {"agree": 4, "disagree": 0}, "on_each_pair's_order": {"agree": 5, "disagree": 1}, "mean_difference": 0.638, "mean_absolute_difference_as_percent_of_the_mean_size": 71.2, "mean_absolute_difference_in_changes_between_members_as_percent_of_their_mean_size": 34.3}}}, {"quantity": "the adsorption energy, in eV", "methods_and_checks": ["Plane-wave PAW DFT on slabs in the DFT code, with no zero-point terms. A learned potential proposed the structures, r²SCAN+rVV10 converged them, and any other method is a single point on those. This sort of step hasn't been checked against measurements. Where 17 of our saddles' energies from the gas were set against experiments, mostly for small molecules on silicon and metals, r²SCAN+rVV10 was off by 0.38 eV on average (70% of their mean size), and too low in 16. On the same structures the error was 0.30 eV (55%) in rev-vdW-DF2, 0.28 eV (51%) in RPBE. RPBE has no dispersion term, so can put a state that dispersion binds, as it does a large adsorbed molecule, far too high. The methods' agreement is therefore also counted without it. A value “on a cluster” is a hybrid's on the slab, corrected to the named method on a cluster that is cut from it, and so isn't independent of that hybrid's."], "members": [{"member": "AlCH₃(g) + H* → AlH(CH₃)*", "note": "Its own record lists a doubt.", "r²SCAN+rVV10": -0.32, "CCSD(T) on a cluster": -0.23, "HSE06-D3(BJ)": -0.48, "rev-vdW-DF2": -0.28, "RPBE": 0.04, "ωB97M-V": -0.28}, {"member": "SiCl₂(g) + H* → SiHCl₂*", "r²SCAN+rVV10": -0.42, "CCSD(T) on a cluster": -0.46, "HSE06-D3(BJ)": -0.64, "rev-vdW-DF2": -0.44, "RPBE": 0.21, "ωB97M-V": -0.47}, {"member": "SiHCl(g) + H* → SiH₂Cl*", "r²SCAN+rVV10": -0.7, "CCSD(T) on a cluster": -0.53, "HSE06-D3(BJ)": -0.82, "rev-vdW-DF2": -0.63, "RPBE": -0.17, "ωB97M-V": -0.56}, {"member": "SiH₂(g) + H* → SiH₃*", "note": "Its own record lists a doubt.", "r²SCAN+rVV10": -0.29, "CCSD(T) on a cluster": -0.24, "HSE06-D3(BJ)": -0.43, "rev-vdW-DF2": -0.3, "RPBE": 0.18, "ωB97M-V": -0.26}], "agreement": {"margin": 0.03, "all methods but CCSD(T) on a cluster and RPBE": {"on_each_member's_sign": {"agree": 4, "disagree": 0}, "on_each_pair's_order": {"agree": 5, "disagree": 0, "too_close_to_tell": 1}}, "all methods": {"on_each_member's_sign": {"agree": 1, "disagree": 3}, "on_each_pair's_order": {"agree": 3, "disagree": 1, "too_close_to_tell": 2}}, "HSE06-D3(BJ) against r²SCAN+rVV10": {"on_each_member's_sign": {"agree": 4, "disagree": 0}, "on_each_pair's_order": {"agree": 5, "disagree": 0, "too_close_to_tell": 1}, "mean_difference": -0.16, "mean_absolute_difference_as_percent_of_the_mean_size": 37.0, "mean_absolute_difference_in_changes_between_members_as_percent_of_their_mean_size": 24.1}, "rev-vdW-DF2 against r²SCAN+rVV10": {"on_each_member's_sign": {"agree": 4, "disagree": 0}, "on_each_pair's_order": {"agree": 5, "disagree": 0, "too_close_to_tell": 1}, "mean_difference": 0.02, "mean_absolute_difference_as_percent_of_the_mean_size": 8.1, "mean_absolute_difference_in_changes_between_members_as_percent_of_their_mean_size": 24.1}, "ωB97M-V against r²SCAN+rVV10": {"on_each_member's_sign": {"agree": 4, "disagree": 0}, "on_each_pair's_order": {"agree": 5, "disagree": 0, "too_close_to_tell": 1}, "mean_difference": 0.04, "mean_absolute_difference_as_percent_of_the_mean_size": 15.0, "mean_absolute_difference_in_changes_between_members_as_percent_of_their_mean_size": 43.6}, "CCSD(T) on a cluster against r²SCAN+rVV10": {"on_each_member's_sign": {"agree": 4, "disagree": 0}, "on_each_pair's_order": {"agree": 5, "disagree": 0, "too_close_to_tell": 1}, "mean_difference": 0.0675, "mean_absolute_difference_as_percent_of_the_mean_size": 20.2, "mean_absolute_difference_in_changes_between_members_as_percent_of_their_mean_size": 50.4}, "RPBE against r²SCAN+rVV10": {"on_each_member's_sign": {"agree": 1, "disagree": 3}, "on_each_pair's_order": {"agree": 3, "disagree": 1, "too_close_to_tell": 2}, "mean_difference": 0.497, "mean_absolute_difference_as_percent_of_the_mean_size": 115.0, "mean_absolute_difference_in_changes_between_members_as_percent_of_their_mean_size": 65.4}}}, {"quantity": "the reaction energy, in eV", "methods_and_checks": ["Plane-wave PAW DFT on slabs in the DFT code, with no zero-point terms. A learned potential proposed the structures, r²SCAN+rVV10 converged them, and any other method is a single point on those. This sort of step hasn't been checked against measurements. Where 17 of our saddles' energies from the gas were set against experiments, mostly for small molecules on silicon and metals, r²SCAN+rVV10 was off by 0.38 eV on average (70% of their mean size), and too low in 16. On the same structures the error was 0.30 eV (55%) in rev-vdW-DF2, 0.28 eV (51%) in RPBE. RPBE has no dispersion term, so can put a state that dispersion binds, as it does a large adsorbed molecule, far too high. The methods' agreement is therefore also counted without it. A value “on a cluster” is a hybrid's on the slab, corrected to the named method on a cluster that is cut from it, and so isn't independent of that hybrid's."], "members": [{"member": "AlCH₃(g) + H* → AlH(CH₃)*", "note": "Its own record lists a doubt.", "r²SCAN+rVV10": -1.9, "HSE06-D3(BJ)": -1.91, "rev-vdW-DF2": -1.59, "RPBE": -1.02, "ωB97M-V": -1.69}, {"member": "SiCl₂(g) + H* → SiHCl₂*", "r²SCAN+rVV10": -1.35, "CCSD(T) on a cluster": -1.34, "HSE06-D3(BJ)": -1.53, "rev-vdW-DF2": -1.04, "RPBE": -0.17, "ωB97M-V": -1.25}, {"member": "SiHCl(g) + H* → SiH₂Cl*", "r²SCAN+rVV10": -2.0, "CCSD(T) on a cluster": -1.89, "HSE06-D3(BJ)": -2.12, "rev-vdW-DF2": -1.7, "RPBE": -1.0, "ωB97M-V": -1.84}, {"member": "SiH₂(g) + H* → SiH₃*", "note": "Its own record lists a doubt.", "r²SCAN+rVV10": -2.43, "CCSD(T) on a cluster": -2.27, "HSE06-D3(BJ)": -2.53, "rev-vdW-DF2": -2.19, "RPBE": -1.64, "ωB97M-V": -2.25}], "agreement": {"margin": 0.03, "all methods but RPBE and CCSD(T) on a cluster": {"on_each_member's_sign": {"agree": 4, "disagree": 0}, "on_each_pair's_order": {"agree": 6, "disagree": 0}}, "all methods": {"on_each_member's_sign": {"agree": 4, "disagree": 0}, "on_each_pair's_order": {"agree": 5, "disagree": 0, "too_close_to_tell": 1}}, "HSE06-D3(BJ) against r²SCAN+rVV10": {"on_each_member's_sign": {"agree": 4, "disagree": 0}, "on_each_pair's_order": {"agree": 6, "disagree": 0}, "mean_difference": -0.102, "mean_absolute_difference_as_percent_of_the_mean_size": 5.3, "mean_absolute_difference_in_changes_between_members_as_percent_of_their_mean_size": 15.9}, "rev-vdW-DF2 against r²SCAN+rVV10": {"on_each_member's_sign": {"agree": 4, "disagree": 0}, "on_each_pair's_order": {"agree": 6, "disagree": 0}, "mean_difference": 0.29, "mean_absolute_difference_as_percent_of_the_mean_size": 15.1, "mean_absolute_difference_in_changes_between_members_as_percent_of_their_mean_size": 6.6}, "ωB97M-V against r²SCAN+rVV10": {"on_each_member's_sign": {"agree": 4, "disagree": 0}, "on_each_pair's_order": {"agree": 6, "disagree": 0}, "mean_difference": 0.163, "mean_absolute_difference_as_percent_of_the_mean_size": 8.5, "mean_absolute_difference_in_changes_between_members_as_percent_of_their_mean_size": 10.5}, "RPBE against r²SCAN+rVV10": {"on_each_member's_sign": {"agree": 4, "disagree": 0}, "on_each_pair's_order": {"agree": 5, "disagree": 0, "too_close_to_tell": 1}, "mean_difference": 0.963, "mean_absolute_difference_as_percent_of_the_mean_size": 50.1, "mean_absolute_difference_in_changes_between_members_as_percent_of_their_mean_size": 38.6}, "CCSD(T) on a cluster against r²SCAN+rVV10": {"on_each_member's_sign": {"agree": 3, "disagree": 0}, "on_each_pair's_order": {"agree": 3, "disagree": 0}, "mean_difference": 0.0933, "mean_absolute_difference_as_percent_of_the_mean_size": 4.8, "mean_absolute_difference_in_changes_between_members_as_percent_of_their_mean_size": 13.9}}}]}